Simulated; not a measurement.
{"formula": "PbHg2F8", "space_group": "I-42m", "property": "spin–orbit splittings at the band edges", "method": {"name": "r²SCAN with spin–orbit coupling", "program": "dft", "known_error": "In our tests on 11 semiconductors with no atom heavier than tellurium, r²SCAN's split-off energies were typically 5% under the measured ones (in Carrier and Wei, arXiv:cond-mat/0403409), while its gaps are usually too narrow, and its spin splittings have had only one test against measurement (Sakano et al., arXiv:1205.3005)."}, "notes": ["The bands, and so the gap, were made self-consistent with spin–orbit coupling, with no atom moved.", "Coordinates of k are in the reciprocal axes of the conventional cell.", "The remaining notes are on the crystal's structure and ground state.", "With spin–orbit coupling a gap in r²SCAN is usually too narrow, so it needn't be nearer the real one than the gap without."], "structure": {"cell": {"a": 5.299, "c": 11.413}, "sites": [["Pb", "2a", 0, 0, 0], ["Hg", "4e", 0, 0, 0.326], ["F", "8i", 0.1788, 0.1788, 0.1642], ["F", "8i", 0.2333, 0.2333, 0.4468]], "relaxed_in": "r²SCAN", "starting_structure": "a calculated one, made by putting other elements into a structure from the Materials Project or the Crystallography Open Database and relaxing it with the learned potential PET-OMat"}, "values": {"r²SCAN_gap_without_the_coupling_eV": 0.75, "r²SCAN_gap_with_the_coupling_eV": 0.63, "valence_top_at": "near k = (0.5, 0, 0)", "conduction_bottom_at": "Γ", "valence_spin_splitting_meV": 55, "conduction_spin_splitting_meV": 0, "conduction_spin_splitting_coefficient_α_eV_Å": "under 0.05"}, "ground_state": {"method": "r²SCAN", "program": "dft", "energy_above_hull_meV_per_atom": 17, "magnetic_order": "none"}, "notes_on_the_results": {"notes": ["Without the coupling, neither edge is a threefold level that lies clear of the other bands, so no split-off energy is given.", "Spins at the valence edge: the band's two branches lie 55 meV apart. The edge is a valley away from the k-points at which time reversal makes them meet, so it has no linear coefficient. Of such points the band comes nearest to the edge at the zone-boundary point k = (0, 0, 1), 101 meV lower, near which its branches part by 2αk, with α of 0.14 eV Å across [0 0 1] and next to nothing along it.", "Spins at the conduction edge: the band's two branches lie within 1 meV of each other. Near Γ they have no splitting that is linear in k, or one with a coefficient under 0.05 eV Å.", "The remaining notes are on the crystal's structure and ground state.", "At its size, the gap in r²SCAN is typically 20 to 40% too narrow, by our tests, and can be under half the real one."]}, "run_times": {"this_property": ["r²SCAN+SOC single point with band energies (11 atoms, 5×5×5 k-mesh, with a search for the band edges over many further k-points): 80 s on 16 vCPUs (Intel Xeon)."]}}